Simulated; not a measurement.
{"formula": "NbV4Fe5", "space_group": "P4/mmm", "property": "electric field gradients and quadrupole couplings", "method": {"name": "r²SCAN", "program": "dft", "known_error": "In our tests on 74 crystals, none a known magnet or with a U, 83 quadrupole couplings lay typically 10% from the measured ones, but small ones can be far off, and in four salts with nearly degenerate d orbitals Fe's Mössbauer splittings were mostly 1.6 to 3 times too large."}, "notes": ["The gradients are for atoms at rest. Vzz is the tensor's principal value of largest size. A coupling is the size of eQVzz/h, for the isotope's tabulated quadrupole moment Q (Stone, IAEA, INDC(NDS)-0833, 2021). A site's number counts its element's sites in the structure's order.", "The gradients are those of the magnetic state, whose order, uneven filling of the orbitals or slight distortion can give a site a gradient or an asymmetry that the structure's symmetry forbids. Where it makes a site's atoms differ, the largest is given. An NQR line leaves out the hyperfine field of that order, which would split it.", "The remaining notes are on the crystal's structure and ground state.", "r²SCAN puts the magnetic metals Cr, Fe and Co too low in energy beside many of their compounds, so one that has been made can seem unstable, most of all where that element is among its competing phases.", "r²SCAN can give a metal moments that are too large, or that the real one lacks, and can choose the wrong order."], "values": {"sites": {"Nb": {"Vzz_1e21_V_per_m2": -0.32, "asymmetry": 0.0, "Vzz_axis": "along c", "isotope": "93Nb", "quadrupole_coupling_size_MHz": 2.47, "highest_NQR_line_MHz": 0.412}, "V1": {"Vzz_1e21_V_per_m2": 0.03}, "V2": {"Vzz_1e21_V_per_m2": 0.01}, "Fe1": {"Vzz_1e21_V_per_m2": 0.16, "asymmetry": 0.0}, "Fe2": {"Vzz_1e21_V_per_m2": -0.32, "asymmetry": 0.0}, "Fe3": {"Vzz_1e21_V_per_m2": -0.52, "asymmetry": 0.0}}}, "structure": {"cell": {"a": 2.941, "c": 15.07}, "sites": [["Nb", "1a", 0, 0, 0], ["V", "2g", 0, 0, 0.2068], ["V", "2g", 0, 0, 0.4023], ["Fe", "1d", 0.5, 0.5, 0.5], ["Fe", "2h", 0.5, 0.5, 0.1154], ["Fe", "2h", 0.5, 0.5, 0.3056]], "relaxed_in": "r²SCAN", "starting_structure": "a calculated one from the Alexandria database"}, "ground_state": {"method": "r²SCAN", "program": "dft", "energy_above_hull_meV_per_atom": 79, "magnetic_order": "ferrimagnetic"}, "notes_on_the_results": {"notes": ["By Löwdin's projections, Nb's d orbitals hold 4.49 electrons, and dxy + dx²−y² − (dxz + dyz)/2 − dz² is +0.09, with z along the axis of Vzz. These counts move charge from anions to cations, so they compare only between sites with like neighbours, and to about 0.03 electron. A positive imbalance makes Vzz more positive, but uneven p orbitals, which aren't counted, often outweigh it.", "At V1, V2, Fe1, Fe2 and Fe3, a coarser mesh of k-points may change the gradient by up to a quarter, or by 0.04 × 10²¹ V/m² where it is small.", "At V1 the asymmetry comes out as 0.00, and 51V's coupling and highest NQR line as 0.032 and 0.007 MHz. Only Vzz is given as a value, and it shows only that the gradient is near zero, since in a metal so small a one may be mostly the k-mesh's noise.", "At V2 the asymmetry comes out as 0.00, and 51V's coupling and highest NQR line as 0.011 and 0.002 MHz. Only Vzz is given as a value, and it shows only that the gradient is near zero, since in a metal so small a one may be mostly the k-mesh's noise."]}, "run_times": {"this_property": ["r²SCAN single point with electric field gradients, 2 runs (10 atoms, spin-polarised): 76 s (1,350 k-points) and 1.9 min (3,136 k-points) on 16 vCPUs (Intel Xeon).", "r²SCAN single point (10 atoms, 676 k-points, spin-polarised): 3.6 min on 4 vCPUs (Intel Xeon).", "Together these used 65 vCPU-minutes."]}}